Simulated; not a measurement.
{"formula": "Mg2SnO4", "space_group": "P4_122", "property": "Bader charges", "method": {"name": "r²SCAN, with Bader's analysis of the density", "program": "our DFT code", "known_error": "In our tests on over 100 crystals, our DFT code's and VASP's mean charges of an element differed by 0.01 e in the median, and by about 0.3 e at most, in perchlorates, where our DFT code's match a calculation with all the electrons."}, "notes": ["Sites are numbered by element in the order of the structure's list, and are given only where an element's atoms differ by 0.05 e or more.", "A Bader charge is not an oxidation state: in a salt it's usually smaller, and in an alloy it also counts how the atoms share the space.", "Our own script averages the atoms' charges, and gives any maximum of the density on a bond between two like atoms of a non-metal or metalloid to those atoms.", "The values leave out spin–orbit coupling.", "The remaining notes are on the crystal's structure and ground state.", "The gap in r²SCAN is typically 20 to 30% too narrow, by our tests."], "structure": {"cell": {"a": 6.113, "c": 8.635}, "sites": [["Mg", "4a", 0, 0.2326, 0], ["Mg", "4c", 0.251, 0.251, 0.375], ["Sn", "4b", 0.5, 0.2343, 0], ["O", "8d", 0.0132, 0.2532, 0.7578], ["O", "8d", 0.2552, 0.4782, 0.9905]], "relaxed_in": "r²SCAN", "starting_structure": "a calculated one from the Alexandria database"}, "values": {"mean_charges_e": {"Mg": 1.75, "Sn": 2.52, "O": -1.51}, "charges_of_unlike_sites_e": {"O1": -1.55, "O2": -1.46}, "mean_basin_volumes_Å3": {"Mg": 5.0, "Sn": 9.8, "O": 15.2}}, "ground_state": {"method": "r²SCAN", "program": "our DFT code", "energy_above_hull_meV_per_atom": 0, "magnetic_order": "none"}, "run_times": {"this_property": ["Our DFT code, r²SCAN single point with Bader charges (28 atoms, 108 k-points): 31 s on 4 vCPUs (AMD EPYC)."]}}